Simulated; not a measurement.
{"formula": "RbHg2BSe4", "space_group": "I222", "property": "Bader charges", "method": {"name": "r²SCAN+rVV10, with Bader's analysis of the density", "program": "our DFT code", "known_error": "In our tests on over 100 crystals, our DFT code's and VASP's mean charges of an element differed by 0.01 e in the median, and by about 0.3 e at most, in perchlorates, where our DFT code's match a calculation with all the electrons."}, "notes": ["A Bader charge is not an oxidation state: in a salt it's usually smaller, and in an alloy it also counts how the atoms share the space.", "Our own script averages the atoms' charges, and gives any maximum of the density on a bond between two like atoms of a non-metal or metalloid to those atoms.", "The values leave out spin–orbit coupling.", "The remaining notes are on the crystal's structure and ground state.", "Without spin–orbit coupling, a narrow gap in r²SCAN+rVV10 of a compound of Sb, Te, Hg or Tl can be too wide as well as too narrow."], "structure": {"cell": {"a": 6.485, "b": 7.658, "c": 8.555}, "sites": [["Rb", "2a", 0, 0, 0], ["Hg", "4j", 0, 0.5, 0.1825], ["B", "2c", 0, 0, 0.5], ["Se", "8k", 0.1753, 0.1707, 0.3664]], "relaxed_in": "r²SCAN+rVV10", "starting_structure": "a calculated one from the Alexandria database"}, "values": {"mean_charges_e": {"Rb": 0.81, "Hg": 0.37, "B": 0.84, "Se": -0.59}, "mean_basin_volumes_Å3": {"Rb": 27.0, "Hg": 26.6, "B": 6.8, "Se": 31.3}}, "ground_state": {"method": "r²SCAN+rVV10", "program": "our DFT code", "energy_above_hull_meV_per_atom": 26, "magnetic_order": "none"}, "run_times": {"this_property": ["Our DFT code, r²SCAN+rVV10 single point with Bader charges (8 atoms, 192 k-points): 42 s on 4 vCPUs (Intel Xeon)."]}}